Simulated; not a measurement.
{"step": "Ta(NH)I2* → TaI2* + NH*", "face": "ε-TaN(10-11)", "about": "Part of a network of reactions for the thermal atomic layer deposition of TaN on itself. The slab was cut from the crystal at rev-vdW-DF2's lattice (a = 5.210, c = 2.913 Å), and is 9.2 Å thick, with its lowest 58% of atoms held and N outermost. In rev-vdW-DF2 it had the lowest surface energy of 12 endings with the film's own formula, of 4 low-index faces that aren't polar, each in its smallest cell. In rev-vdW-DF2's tests of this slab with Cl, CO and an adatom, a finer k-mesh than the energies' moved an energy of adsorption by up to 0.02 eV (0.7%), a wider cell (where the site was the same) by 0.006 eV (0.3%), and more held layers by 0.03 eV (1.1%), where the percentages are of those energies' mean size. Vibrations are taken on a rigid slab, so by the reduced mass the stretch of a bond to one of its N, other than H's, can be a quarter or more too low. The film is taken to be this form of the crystal, though it may grow in another, or be amorphous.", "method": "Plane-wave PAW DFT in our DFT code. rev-vdW-DF2 made the structures and vibrations, from starts that learned potentials proposed, and r²SCAN+rVV10, optB88-vdW and RPBE are single points on those structures. optB88-vdW is close kin to rev-vdW-DF2, so their agreement shows little, and RPBE has no dispersion, so it binds large fragments too weakly. A star marks what is adsorbed. Each fragment is alone in its cell on a clean face, where a film that grows is crowded and rough. Energies are electronic, with no zero-point energy unless they say so. The slab is Ta48N48, with its lowest 56 atoms held, in a cell of 1.12 nm² by 25 Å, with a dipole correction. Its k-mesh is 2×2 shifted for structures and 3×3 shifted for energies, which are extrapolated from a Gaussian smearing of 0.2 eV. Each energy had a search for lower electronic states. rev-vdW-DF2's also tested for a magnet, and the other methods have spin only where it found one. Wavenumbers are with the slab held still, so by the reduced mass the stretch of a bond to one of its atoms is too low, by up to about half where that atom is much the lighter. Reactants and products are each at their lowest found, and apart, from runs that aren't among those timed here. Atoms count as bonded within 1.22 times the sum of their covalent radii plus 0.1 Å, and hollows of different stacking aren't told apart.", "search": "The learned potential PET-MAD began 18 scans and 40 guesses with the bonds half made, and refined the lowest, which it also tried at 24 other places. Another learned potential climbed from 32 copies of the lowest tops. DFT tried 3 of the lowest paths, and a lower one may exist. Moves between sites and conformers are taken to be faster than the step. One calculator jumped between all these structures, which is the likely cause of any warning on its trajectory's energy.", "known_errors": ["Against 15 barriers of small molecules on Ru, Rh, Ir and NiAl, derived from measurements (three are those of functionals that match molecular beams, one of them RPBE), the mean absolute error was 0.41 eV (46% of the mean size) in rev-vdW-DF2, 0.50 (55%) in r²SCAN+rVV10, 0.35 (39%) in optB88-vdW and 0.16 (18%) in RPBE. On average rev-vdW-DF2 put the 7 from the gas 0.56 eV (77%) too low, the 5 splittings on the surface 0.29 eV (31%) too low and the 3 recombinations 0.28 eV (22%) too high. In rev-vdW-DF2, 29 differences between them of over 0.2 eV (0.87 on average) were 58% off, and 86% had the right sign. So rev-vdW-DF2 missed our pass mark (0.2 eV and 25%, with differences under 50% off and 85% right in sign). RPBE met it. Trends between faces are barely tested. No measured case had a halogen, a precursor or a large ligand, or was on Mo or a silicide.", "In all 26 whole reactions that were checked against tabulated enthalpies (of metal halides, carbonyls and RuO₄), all four methods put the way from the gaseous precursor to the film too far uphill, by a mean 1.6 to 1.9 eV a molecule (47% to 57% of the mean size). Their spread doesn't show this error, and how it's shared among the steps is unknown.", "A random 162 steps were searched again on PET-MAD alone, about three times as hard and from another seed. In rev-vdW-DF2 its top was over 0.1 eV lower (about 14% of a typical barrier) in 24, and that much higher in 11. Only 10 of the lower ones were converged saddles that lead to the products, and those were at most 0.5 eV lower.", "As a test of the program alone, VASP made r²SCAN+rVV10 single points on the same structures for 1099 steps of smaller fragments without spin. Its barriers differed from our DFT code's by a mean 0.004 eV (0.6% of their mean size), and by at most 0.03."], "outcome": "The top is a saddle that was converged on DFT's forces, with a negative curvature along its mode. DFT relaxations from its two sides gave the structures before and after it. Those could stop at 0.05 eV/Å, so either may be a shelf and no true minimum.", "top_above_the_reactants_eV": {"rev-vdW-DF2": 0.93, "r²SCAN+rVV10": 1.06, "optB88-vdW": 1.01, "RPBE": 1.1, "range": "0.17 eV, 17% of their mean size (0.13 eV without RPBE)"}, "reaction_energy_eV": {"rev-vdW-DF2": 0.35, "r²SCAN+rVV10": 0.51, "optB88-vdW": 0.46, "RPBE": 0.61, "range": "0.26 eV, 54% of their mean size (0.16 eV without RPBE)", "signs": "agree"}, "rates": {"about": "By transition-state theory, at kT/h over the highest in free energy of the top and the two sides, with no tunnelling, diffusion or count of equivalent paths. Where two fragments meet, a constant is per site, and is to be multiplied by both coverages. The adsorbate's atoms vibrate harmonically on a rigid slab, with imaginary modes and those under 50 cm⁻¹ raised to that, which understates the entropy of what is loosely bound.", "°C": [200, 300, 400], "forward": {"rev-vdW-DF2_zero_point_change_to_the_top_eV": -0.01, "rev-vdW-DF2_prefactor_over_the_top_at_300_°C_per_s": "2.3e+12", "log10_rate_constant_per_s": {"rev-vdW-DF2": [2.6, 4.3, 5.5], "r²SCAN+rVV10": [1.1, 3.1, 4.5], "optB88-vdW": [1.7, 3.6, 4.9], "RPBE": [0.8, 2.8, 4.3], "range": [1.8, 1.5, 1.2], "range_without_RPBE": [1.5, 1.2, 1.0]}}, "backward": {"rev-vdW-DF2_zero_point_change_to_the_top_eV": -0.01, "rev-vdW-DF2_prefactor_over_the_top_at_300_°C_per_s": "2.0e+12", "log10_rate_constant_per_s": {"rev-vdW-DF2": [6.2, 7.3, 8.1], "r²SCAN+rVV10": [6.5, 7.5, 8.2], "optB88-vdW": [6.5, 7.5, 8.2], "RPBE": [7.1, 8.0, 8.7], "range": [0.9, 0.7, 0.6], "range_without_RPBE": [0.3, 0.2, 0.1]}}}, "in_rev-vdW-DF2": {"apart": {"Ta(NH)I2*": "Ta to 1 N and 4 Ta; I to 1 Ta; N to 2 Ta", "TaI2*": "Ta to 2 N and 4 Ta; I to 1 Ta; I to 2 Ta", "NH*": "N to 3 Ta"}, "along_the_path": {"before": {"eV_against_the_top_on_the_structures_mesh": -0.53, "parting_Ta1–N4_Å": 2.18, "bonded": "Ta to 2 N and 4 Ta; I to 3 Ta; N to 2 Ta"}, "top": {"eV_against_the_top_on_the_structures_mesh": 0.0, "parting_Ta1–N4_Å": 3.21, "bonded": "Ta to 2 N and 4 Ta; I to 3 Ta; N to 3 Ta"}, "after": {"eV_against_the_top_on_the_structures_mesh": -0.04, "parting_Ta1–N4_Å": 3.63, "bonded": "Ta to 2 N and 4 Ta; I to 3 Ta; N to 3 Ta"}}, "at_the_top": {"bonds_to_the_slab_Å": {"Ta1–N(s)": [2.02, 2.05], "Ta1–Ta(s)": [2.83, 2.92, 3.04, 3.52], "I2–Ta(s)": [2.99, 3.16, 3.38], "N4–Ta(s)": [2.04, 2.22, 2.65]}, "own_bonds_Å": {"Ta1–I2": 2.78, "Ta1–I3": 2.69, "N4–H5": 1.03}, "bader_charge_e": -0.6, "bader_charges_e": {"Ta1": 1.42, "I2": -0.45, "I3": -0.5, "N4": -1.41, "H5": 0.35}, "work_function_eV": {"clean": 4.28, "with_it": 4.22}, "d_band_centre_of_the_bonded_atoms_when_clean_eV": 0.95, "largest_move_of_a_slab_atom_Å": 0.22, "wavenumbers_cm-1": "15 26 48 62 88 101 117 159 171 211 369 569 691 799 3333", "structure_Å": "Ta1 0.00 0.00 1.02; I2 2.02 -1.80 1.64; I3 -0.19 1.62 3.16; N4 -2.96 1.13 0.47; H5 -2.76 0.97 1.47; Ta(s) -1.83 0.28 -1.23; Ta(s) 0.19 2.98 -0.86; Ta(s) 0.19 -2.37 -0.87; N(s) 0.22 0.92 -0.80; Ta(s) 2.38 0.27 -0.50; N(s) -1.29 -1.32 0.21; Ta(s) 3.70 -2.34 -1.25; Ta(s) -5.12 0.29 -0.80; Ta(s) -3.06 2.92 -0.51"}}, "doubts": ["Some of these results are doubtful; see the notes after them."], "notes_on_the_results": {"doubts": ["On a rigid slab the saddle has no imaginary mode, so its lowest one is left out of the rates."]}, "run_times": ["a search for a fragment's poses with the learned potential PET-MAD (101 atoms): 845 s on 16 vCPUs (Intel Xeon).", "a search for a step's saddles with the learned potential PET-MAD (101 atoms): 364 s on 16 vCPUs (AMD EPYC).", "rev-vdW-DF2 search for a saddle and its ends in our DFT code, with the learned potential PET-MAD choosing the steps, 2 runs (101 atoms): 920 to 1,937 s each on 16 vCPUs (AMD EPYC, Intel Xeon).", "rev-vdW-DF2 relaxation of a slab in our DFT code (96 atoms): 72 s on 16 vCPUs (AMD EPYC).", "rev-vdW-DF2 single point on a slab in our DFT code, with a search for lower electronic states, 3 runs (96 to 101 atoms): 51 to 1,875 s each on 16 vCPUs (Intel Xeon).", "r²SCAN+rVV10 single point on a slab in our DFT code, with a search for lower electronic states, 2 runs (96 to 101 atoms): 355 to 514 s each on 16 vCPUs (AMD EPYC, Intel Xeon).", "optB88-vdW single point on a slab in our DFT code, with a search for lower electronic states, 2 runs (96 to 101 atoms): 78 to 160 s each on 16 vCPUs (AMD EPYC, Intel Xeon).", "RPBE single point on a slab in our DFT code, with a search for lower electronic states, 2 runs (96 to 101 atoms): 94 to 153 s each on 16 vCPUs (AMD EPYC, Intel Xeon).", "searches for saddles and their ends with a learned potential, and not DFT (101 atoms): 21 s on one shared H100.", "rev-vdW-DF2 force constants of an adsorbate by finite differences in our DFT code (101 atoms): 1,183 s on 16 vCPUs (AMD EPYC)."]}